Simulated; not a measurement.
{"formula": "Hf4Rh3Cu", "space_group": "I4/mmm", "property": "plasma frequency and Fermi velocity", "method": {"name": "r²SCAN", "program": "The DFT code and BoltzTraP2 26.3.1", "known_error": "In our tests on 28 metals, its plasma frequencies missed the measured ones by 13% in the median and were mostly too high, most of all in the magnets Fe and FeSn, at 1.7 and 2.6 times the measured."}, "notes": ["BoltzTraP2 interpolated the bands from 918 irreducible k-points. The sums over the Fermi surface are at 300 K, without spin–orbit coupling. The plasma frequency is Drude's, unscreened. All electrons are taken to have one mean free path λ, which isn't calculated. Correlations that make electrons heavier are left out."], "structure": {"cell": {"a": 4.649, "c": 12.692}, "sites": [["Hf", "8g", 0, 0.5, 0.1248], ["Rh", "2a", 0, 0, 0], ["Rh", "4e", 0, 0, 0.2557], ["Cu", "2b", 0, 0, 0.5]], "relaxed_in": "r²SCAN", "starting_structure": "a calculated one from the Alexandria database"}, "values": {"plasma_frequency_eV": 4.67, "rms_fermi_velocity_1e5_m_per_s": 4.53, "resistivity_times_mean_free_path_1e-16_ohm_m2": 11.0, "lowest_plasma_frequency_eV": 4.25, "highest_plasma_frequency_eV": 4.86, "resistivity_times_mean_free_path_along_best_axis_1e-16_ohm_m2": 10.1, "resistivity_times_mean_free_path_along_worst_axis_1e-16_ohm_m2": 13.4}, "ground_state": {"method": "r²SCAN", "program": "dft", "energy_above_hull_meV_per_atom": 62, "magnetic_order": "none"}, "notes_on_the_results": {"notes": ["The plasma frequency is 4.86 eV in the ab plane and 4.25 along c, with a root mean square of 4.67. On their own k-mesh, these sums have 0.70 states per eV and atom at the Fermi level.", "The resistivity times λ is 10.1 × 10⁻¹⁶ Ω m² in the ab plane and 13.4 along c, with a harmonic mean of 11.0."]}, "run_times": {"this_property": ["r²SCAN single point with band energies, 2 runs (8 atoms, 400 k-points): 19 s (bands at 60 k-points) and 28 s (bands at 153 k-points) on 4 vCPUs (AMD EPYC).", "r²SCAN single point with band energies, 5 runs (8 atoms, 400 k-points): from 14 s (bands at 320 k-points) to 25 s (bands at 918 k-points) on 16 vCPUs (AMD EPYC), summing to 96 s.", "BoltzTraP2, band interpolation and Boltzmann transport, 4 runs (8 atoms, 7 bands): from 4 s (60 irreducible k-points) to 8 s (918 irreducible k-points) on 4 vCPUs (AMD EPYC), summing to 23 s.", "Together these used 30 vCPU-minutes."]}}